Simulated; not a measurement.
{"formula": "KNaTlI3", "space_group": "P2_1/m", "property": "Bader charges", "method": {"name": "r²SCAN+rVV10, with Bader's analysis of the density", "program": "our DFT code", "known_error": "In our tests on over 100 crystals, our DFT code's and VASP's mean charges of an element differed by 0.01 e in the median, and by about 0.3 e at most, in perchlorates, where our DFT code's match a calculation with all the electrons."}, "notes": ["Sites are numbered by element in the order of the structure's list, and are given only where an element's atoms differ by 0.05 e or more.", "A Bader charge is not an oxidation state: in a salt it's usually smaller, and in an alloy it also counts how the atoms share the space.", "Our own script averages the atoms' charges, and gives any maximum of the density on a bond between two like atoms of a non-metal or metalloid to those atoms.", "The values leave out spin–orbit coupling.", "The remaining notes are on the crystal's structure and ground state.", "Without spin–orbit coupling, the gap in r²SCAN+rVV10 of a halide of Tl or Pb is typically about 10% too narrow.", "With spin–orbit coupling a gap in r²SCAN+rVV10 is usually too narrow, so it needn't be nearer the real one than the gap without."], "caution": "The crystal's structure or ground state is in some doubt; see the notes after the results.", "values": {"mean_charges_e": {"K": 0.85, "Na": 0.85, "Tl": 0.54, "I": -0.75}, "charges_of_unlike_sites_e": {"I1": -0.73, "I2": -0.69, "I3": -0.84}, "mean_basin_volumes_Å3": {"K": 23.9, "Na": 10.3, "Tl": 33.1, "I": 55.5}}, "structure": {"cell": {"a": 9.006, "b": 5.149, "c": 10.967, "beta": 109.73}, "sites": [["K", "2e", 0.1992, 0.25, 0.2444], ["Na", "2e", 0.1644, 0.25, 0.6313], ["Tl", "2e", 0.6491, 0.25, 0.1121], ["I", "2e", 0.1016, 0.25, 0.8918], ["I", "2e", 0.5482, 0.25, 0.7887], ["I", "2e", 0.7912, 0.25, 0.499]], "relaxed_in": "r²SCAN+rVV10", "starting_structure": "a calculated one from the Alexandria database"}, "ground_state": {"method": "r²SCAN+rVV10", "program": "our DFT code", "energy_above_hull_meV_per_atom": 74, "magnetic_order": "none"}, "notes_on_the_results": {"notes": ["The basins leave out 2% of the cell, where the density is under 0.001 electrons per bohr³.", "The remaining notes are on the crystal's structure and ground state.", "The crystal's relaxation moved far from the starting structure."]}, "run_times": {"this_property": ["Our DFT code, r²SCAN+rVV10 single point with Bader charges (12 atoms, 96 k-points): 20 s on 16 vCPUs (Intel Xeon)."]}}